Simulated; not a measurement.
{"formula": "CaCoF5", "space_group": "C2/m", "property": "band gap and magnetic moments under pressure", "method": {"name": "r²SCAN+U (U = 2.3 eV on Co), from cells of slightly less and more volume with the shape and atoms relaxed, at 0 K", "program": "dft", "known_error": "In our tests of r²SCAN on nine mostly stiff crystals without moments, the gap's dE/d ln V was on average 1.0 eV from the measured one and its dE/dP 7 meV per GPa, though a soft crystal's error per GPa can be many times that, and those tests say nothing of a magnet's slopes."}, "notes": ["The remaining notes are on the crystal's structure and ground state.", "In our tests on five chlorides and bromides, the gap in r²SCAN with a U was up to 1.5 eV too narrow. We have tested no fluoride, whose gap may be several eV too narrow.", "r²SCAN+U can choose the wrong magnetic order, or give one to a crystal that really has none."], "structure": {"cell": {"a": 10.341, "b": 3.854, "c": 6.508, "beta": 128.37}, "sites": [["Ca", "2a", 0, 0, 0], ["Co", "2d", 0, 0.5, 0.5], ["F", "2c", 0, 0, 0.5], ["F", "4i", 0.2735, 0, 0.289], ["F", "4i", 0.4896, 0, 0.1899]], "relaxed_in": "r²SCAN+U (U = 2.3 eV on Co)", "starting_structure": "a calculated one from the Open Quantum Materials Database"}, "values": {"gap_slope_with_pressure_meV_per_GPa": null, "gap_slope_with_log_volume_eV": null, "least_direct_gap_slope_with_log_volume_eV": null, "log_moment_slope_with_log_volume": null, "hydrostatic_bulk_modulus_GPa": null}, "ground_state": {"method": "r²SCAN+U", "program": "dft", "energy_above_hull_meV_per_atom": 23, "band_gap_eV": 2.86, "magnetic_order": "antiferromagnetic"}, "notes_on_the_results": {"notes": ["Under pressure the cell's shape doesn't follow smoothly, so the numbers that follow may be far off, and don't count as results. With 2% less and more volume (steps of 0.02 in ln V), and the shape and atoms relaxed, in the same magnetic order, the pressure changes by +0.41 and −1.39 GPa, which is a bulk modulus of 45.0 GPa. Each 1% of volume changes a by 0.71%, b by 0.12% and c by 0.49%, and the angles too. The r²SCAN+U gap changes by −14 meV when squeezed and by +19 meV when stretched, so dE/d ln V is 0.82 eV and dE/dP is −18.3 meV per GPa. The least direct gap changes by −13 meV when squeezed and by +22 meV when stretched. Those make no single slope. The squeezed side alone gives a dE/d ln V of 0.66 eV and the stretched side 1.08, and neither counts as a result. The integral of the spin density's size, which is 0.56 μB per atom, changes by 0.00% when squeezed and by +0.02% when stretched, so d ln m/d ln V is 0.01.", "The remaining notes are on the crystal's structure and ground state.", "The crystal's relaxation began in space group P-1 with 7 atoms in the primitive cell, and ended within 0.03 Å of the higher symmetry of space group C2/m.", "The crystal lies 23 meV per atom above another structure of this formula, one from OQMD in space group C2/c."]}, "run_times": {"this_property": ["r²SCAN+U relaxation in a fixed cell, 11 runs (14 atoms, 225 k-points, spin-polarised): from 22 s (4 steps) to 2.1 min (5 steps) on 16 vCPUs, summing to 10 min.", "r²SCAN+U single point with band energies, 3 runs (14 atoms, 225 k-points, bands at 84 k-points, spin-polarised): 32 to 40 s each on 16 vCPUs (Intel Xeon), summing to 1.8 min.", "Together these used 3.3 vCPU-hours."]}}